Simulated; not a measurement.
{"formula": "Cr4SnTe8", "space_group": "R-3m", "property": "electric field gradients and quadrupole couplings", "method": {"name": "r²SCAN+rVV10", "program": "dft", "known_error": "In our tests on 74 crystals, none a known magnet or with a U, 83 quadrupole couplings lay typically 10% from the measured ones, but small ones can be far off, and in four salts with nearly degenerate d orbitals Fe's Mössbauer splittings were mostly 1.6 to 3 times too large."}, "notes": ["The gradients are for atoms at rest. Vzz is the tensor's principal value of largest size. A coupling is the size of eQVzz/h, for the isotope's tabulated quadrupole moment Q (Stone, IAEA, INDC(NDS)-0833, 2021). A site's number counts its element's sites in the structure's order.", "Spin–orbit coupling is left out, which can move the gradients at and beside Sn and Te. In our tests it moved some heavy elements' by next to nothing, and Bi's in Bi₂Se₃ by over half.", "The gradients are those of the magnetic state, whose order, uneven filling of the orbitals or slight distortion can give a site a gradient or an asymmetry that the structure's symmetry forbids. Where it makes a site's atoms differ, the largest is given. An NQR line leaves out the hyperfine field of that order, which would split it.", "The remaining notes are on the crystal's structure and ground state.", "r²SCAN+rVV10 can give a metal moments that are too large, or that the real one lacks, and can choose the wrong order."], "caution": "Some of these results are doubtful; see the notes after them.", "values": {"sites": {"Cr1": {"Vzz_1e21_V_per_m2": 0.61, "asymmetry": 0.0, "Vzz_axis": "along c", "isotope": "53Cr", "quadrupole_coupling_size_MHz": 2.22, "highest_NQR_line_MHz": 1.11}, "Cr2": {"Vzz_1e21_V_per_m2": -0.92, "asymmetry": 0.51, "Vzz_axis": "at 67° to its shortest bond (to Te)", "isotope": "53Cr", "quadrupole_coupling_size_MHz": 3.33, "highest_NQR_line_MHz": 1.74}, "Sn": {"Vzz_1e21_V_per_m2": -5.72, "asymmetry": 0.0}, "Te1": {"Vzz_1e21_V_per_m2": -20.1, "asymmetry": 0.0}, "Te2": {"Vzz_1e21_V_per_m2": 14.5, "asymmetry": 0.96}}}, "structure": {"cell": {"a": 7.747, "c": 21.558}, "sites": [["Cr", "3a", 0, 0, 0], ["Cr", "9e", 0.5, 0, 0], ["Sn", "3b", 0, 0, 0.5], ["Te", "6c", 0, 0, 0.259], ["Te", "18h", 0.1671, 0.8329, 0.5947]], "relaxed_in": "r²SCAN+rVV10", "starting_structure": "a calculated one from the Alexandria database"}, "ground_state": {"method": "r²SCAN+rVV10", "program": "dft", "energy_above_hull_meV_per_atom": 56, "magnetic_order": "ferromagnetic"}, "notes_on_the_results": {"notes": ["At Cr1, a coarser mesh of k-points changes the gradient by 5%.", "By Löwdin's projections, Cr1's d orbitals hold 4.93 electrons, and dxy + dx²−y² − (dxz + dyz)/2 − dz² is +0.06, with z along the axis of Vzz; Cr2's d orbitals hold 4.89 electrons, and dxy + dx²−y² − (dxz + dyz)/2 − dz² is 0.00, with z along the axis of Vzz. These counts move charge from anions to cations, so they compare only between sites with like neighbours, and to about 0.03 electron. A positive imbalance makes Vzz more positive, but uneven p orbitals, which aren't counted, often outweigh it.", "At Sn, Te1 and Te2, a coarser mesh of k-points may change the gradient by up to a quarter, or by 0.04 × 10²¹ V/m² where it is small.", "Where the asymmetry is near 1, Vzz's sign and axis say little."]}, "run_times": {"this_property": ["r²SCAN+rVV10 single point with electric field gradients, 2 runs (13 atoms, spin-polarised): 36 s (320 k-points) and 60 s (675 k-points) on 16 vCPUs (AMD EPYC).", "r²SCAN+rVV10 single point (13 atoms, 400 k-points, spin-polarised): 65 s on 16 vCPUs (AMD EPYC).", "Together these used 43 vCPU-minutes."]}}